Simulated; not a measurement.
{"material": "amorphous Zr₈₃Si₁₇ oxide", "family": "amorphous high-κ oxides", "design": {"base": "Zr", "second": "Si", "second_percent": 17, "third": null, "third_percent": 0, "fourth": null, "fourth_percent": 0, "nitrogen": 0}, "nominal_atomic_percent": {"O": 66.67, "Si": 5.67, "Zr": 27.67}, "method": "One cell of this glass, which learned potentials quenched from the melt and DFT then relaxed. One cell's values scatter about the glass's. Springs kept the hot anions from pairing. So fast a quench leaves more disorder than a real glass has, and the composition may really crystallise or unmix. VASP then calculated the cells in r²SCAN+rVV10 at one k-point, without spin. A cell counts as relaxed if no force is over 0.15 eV/Å. A learned potential proposes how the ions follow a strain or a field, and directions in which it slides are pinned. That can leave one cell's modulus a fifth too high. The moduli are Voigt's averages, an upper bound. Neighbours are counted within 1.32 times the cation's usual distance to its three nearest anions, and their means are over the cations. The mean bond length averages each kind of bond's median. The formation energy is from the elements' crystals and molecules, whose runs had their own cutoff and k-meshes, with no correction. The electrons' responses are plain r²SCAN's. The spectrum is of independent electrons on a finer mesh, with the empty bands raised by HSE06's shift. Tauc's line is fitted where α is 30,000 to 200,000 per cm, and no gap is given where it ends well below the cells' lowest transitions. The index is at 633 nm, from ε∞ in a finite field, with that spectrum's dispersion.", "check_against_measurements": {"summary": "Against measurements on dense films and bulk glasses of oxides and oxynitrides, this method's mean error, and its root-mean-square error in a change, were: density 1% low and 5% (45 cases); Young's modulus 18% low and 21% (29 cases); index 1% high and 3% (34 cases); dielectric constant κ 3% low and 37% (76 cases); Tauc gap 13% low and 23% (31 cases, and 1 with no value). Over amorphous materials of all sorts, they were 1% high and 2% for 50 bond lengths, and 1% high and 13% for 53 coordination numbers. No formation energy or thermal conductivity was compared.", "properties": {"density": {"bar": "met", "least_change_taken_as_resolved": "12%"}, "Young's modulus": {"bar": "missed, with an error in a change of 21% (23% among films), against a bar of 11% and 64% for predicting no change", "least_change_taken_as_resolved": "26%"}, "refractive index": {"bar": "missed, with an error in a change of 4.1% among films, against a bar of 3.5% and 19% for predicting no change", "least_change_taken_as_resolved": "7%"}, "dielectric constant κ": {"bar": "missed, with an error in a change of 37% (45% among films), against a bar of 15% and 90% for predicting no change", "least_change_taken_as_resolved": "57%"}, "Tauc gap": {"bar": "missed, with an error in a change of 23%, against a bar of 9% and 39% for predicting no change", "least_change_taken_as_resolved": "26%"}, "mean bond length": {"bar": "missed, with an error in a change of 2.7% among films, against a bar of 2% and 22% for predicting no change", "least_change_taken_as_resolved": "4%"}, "mean coordination number": {"bar": "missed, with an error in a change of 13% (15% among films), against a bar of 10% and 69% for predicting no change", "least_change_taken_as_resolved": "17%"}}}, "known_limit": "In the comparison with measurements, five of nine films with much La or Zr had a calculated κ of 1.6 to 1.8 times the measured one, though two of LaLuO₃ had a third too little. So a rise in κ that comes from adding either may not be real.", "atoms_in_the_cell": {"O": 68, "Si": 6, "Zr": 28}, "density_g_per_cm3": 4.897, "youngs_modulus_gpa": 120.8, "mean_coordination": 5.912, "mean_bond_length_angstrom": 2.069, "formation_energy_ev_per_atom": -3.535, "static_dielectric_constant": 19.647, "refractive_index": 2.066, "tauc_gap_ev": 5.315, "bulk_modulus_gpa": 106.725, "shear_modulus_gpa": 46.06, "electronic_dielectric_constant": 4.133, "hse06_gap_between_levels_at_gamma_ev": 5.225, "failures": [], "structure_from_the_learned_potential": {"cubic_cell_side_angstrom": 10.931, "positions_angstrom": {"O": [[7.539, 7.041, 8.873], [7.573, 9.894, 1.093], [8.458, 1.777, 2.511], [3.536, 10.9, 9.785], [2.27, 1.835, 10.842], [1.895, 10.805, 3.621], [5.367, 8.667, 0.456], [4.592, 9.446, 3.85], [2.451, 4.877, 1.115], [4.902, 3.731, 4.327], [6.233, 9.129, 8.736], [4.285, 2.702, 1.99], [6.473, 4.642, 8.997], [3.838, 0.092, 6.232], [10.521, 10.594, 2.102], [7.93, 5.864, 3.589], [5.753, 6.631, 5.404], [2.004, 5.144, 4.198], [5.182, 5.787, 0.285], [3.528, 8.906, 8.497], [0.981, 9.735, 6.177], [4.726, 6.67, 7.974], [0.241, 10.651, 9.895], [5.858, 9.349, 6.356], [4.013, 10.576, 1.366], [4.556, 3.159, 9.982], [1.666, 9.574, 0.954], [7.569, 3.326, 4.402], [9.94, 9.772, 7.789], [10.913, 6.794, 4.917], [3.524, 7.981, 6.0], [0.572, 3.523, 9.18], [5.722, 3.458, 6.749], [8.461, 10.554, 9.801], [1.168, 2.061, 2.367], [0.083, 1.294, 4.73], [6.355, 0.927, 7.286], [10.085, 9.234, 4.229], [9.682, 7.806, 2.254], [1.962, 6.93, 7.744], [5.831, 0.796, 9.883], [9.544, 4.827, 1.174], [6.33, 7.835, 2.93], [6.9, 4.075, 1.926], [10.447, 4.341, 4.025], [4.097, 1.909, 7.879], [2.666, 2.288, 4.555], [9.167, 4.86, 9.086], [0.607, 4.642, 6.41], [0.593, 5.996, 10.319], [9.936, 1.673, 0.233], [8.841, 0.383, 5.667], [9.563, 1.814, 7.932], [7.673, 2.506, 10.065], [2.331, 8.192, 3.71], [4.461, 5.879, 2.865], [2.757, 4.587, 8.679], [2.968, 7.082, 10.614], [1.433, 1.502, 7.53], [0.927, 7.025, 1.539], [7.644, 5.554, 6.898], [8.279, 8.131, 5.851], [7.761, 6.948, 0.584], [10.274, 6.898, 7.69], [7.543, 10.056, 3.711], [5.712, 1.173, 4.543], [9.588, 8.396, 10.182], [6.153, 1.015, 1.577]], "Si": [[1.832, 6.205, 0.448], [3.389, 7.576, 7.581], [1.463, 1.448, 3.815], [9.889, 9.826, 9.419], [7.804, 5.476, 8.523], [0.536, 5.246, 4.915]], "Zr": [[7.325, 8.675, 10.377], [6.543, 4.695, 5.388], [10.761, 0.655, 6.828], [0.683, 8.77, 2.666], [9.394, 0.255, 3.678], [6.133, 2.531, 2.986], [9.67, 2.882, 9.523], [4.347, 2.093, 5.812], [6.092, 2.525, 8.69], [6.604, 7.658, 7.092], [4.83, 10.592, 8.172], [10.398, 8.223, 6.315], [6.369, 6.029, 1.768], [2.39, 2.586, 8.94], [4.334, 1.371, 0.337], [5.77, 9.83, 2.176], [0.771, 0.644, 0.727], [6.904, 10.835, 5.615], [4.484, 5.248, 9.54], [8.335, 7.924, 3.76], [7.954, 0.928, 0.427], [4.382, 7.468, 4.118], [0.667, 5.467, 8.228], [2.708, 9.771, 5.147], [3.378, 9.157, 10.805], [3.173, 4.213, 2.895], [9.87, 6.676, 0.561], [8.923, 4.026, 2.878]]}}, "structure_relaxed_by_dft": {"cubic_cell_side_angstrom": 10.892, "positions_angstrom": {"O": [[7.497, 7.058, 8.763], [7.532, 9.823, 1.081], [8.427, 1.764, 2.501], [3.511, 0.016, 9.776], [2.284, 1.87, 10.857], [2.047, 0.076, 3.671], [5.33, 8.605, 0.429], [4.486, 9.031, 3.79], [2.384, 4.806, 1.134], [4.943, 3.658, 4.312], [6.195, 9.113, 8.685], [4.329, 2.699, 1.986], [6.508, 4.625, 8.932], [3.775, 0.14, 6.203], [10.555, 10.652, 2.173], [7.954, 5.786, 3.677], [5.584, 6.563, 5.344], [2.247, 5.476, 4.228], [5.129, 5.757, 0.247], [3.477, 8.91, 8.514], [0.944, 9.753, 6.092], [4.654, 6.674, 7.959], [0.281, 10.611, 9.886], [5.635, 9.317, 6.35], [3.997, 10.509, 1.391], [4.604, 3.122, 9.957], [1.637, 9.537, 0.972], [7.641, 3.273, 4.411], [9.942, 9.763, 7.784], [10.853, 6.869, 4.833], [3.293, 7.887, 6.042], [0.583, 3.489, 9.099], [5.777, 3.434, 6.721], [8.452, 10.493, 9.774], [1.345, 2.287, 2.433], [0.068, 1.384, 4.71], [6.359, 0.888, 7.248], [9.976, 9.208, 4.171], [9.556, 7.746, 2.167], [1.891, 6.931, 7.959], [5.865, 0.763, 9.863], [9.502, 4.69, 1.108], [6.519, 7.786, 2.746], [6.931, 4.052, 1.961], [10.679, 4.443, 3.833], [4.144, 1.891, 7.873], [2.642, 2.506, 4.624], [9.177, 4.914, 9.03], [0.739, 4.724, 6.288], [0.577, 5.907, 10.265], [9.936, 1.645, 0.277], [8.837, 0.361, 5.686], [9.544, 1.857, 7.998], [7.668, 2.517, 10.081], [2.115, 8.215, 3.711], [4.46, 5.727, 2.807], [2.776, 4.527, 8.613], [2.922, 7.065, 10.649], [1.462, 1.514, 7.471], [0.851, 6.935, 1.534], [7.629, 5.571, 6.811], [8.118, 8.282, 5.846], [7.713, 6.805, 0.445], [10.204, 6.871, 7.549], [7.473, 10.056, 3.691], [5.721, 1.09, 4.549], [9.599, 8.331, 10.135], [6.138, 0.968, 1.595]], "Si": [[1.79, 6.142, 0.455], [3.287, 7.564, 7.635], [1.49, 1.588, 3.88], [9.886, 9.776, 9.412], [7.804, 5.503, 8.435], [0.677, 5.393, 4.82]], "Zr": [[7.265, 8.613, 10.33], [6.545, 4.703, 5.309], [10.706, 0.706, 6.832], [0.548, 8.701, 2.602], [9.338, 0.289, 3.699], [6.2, 2.475, 3.006], [9.654, 2.942, 9.615], [4.395, 2.104, 5.803], [6.145, 2.49, 8.647], [6.453, 7.634, 7.032], [4.779, 10.578, 8.14], [10.294, 8.287, 6.261], [6.313, 5.964, 1.733], [2.409, 2.546, 8.915], [4.37, 1.344, 0.352], [5.727, 9.703, 2.233], [0.821, 0.656, 0.732], [6.904, 10.665, 5.641], [4.505, 5.177, 9.458], [8.285, 7.866, 3.73], [7.912, 0.883, 0.431], [3.893, 7.086, 4.161], [0.611, 5.431, 8.158], [2.716, 9.746, 5.098], [3.354, 9.112, 10.779], [3.069, 4.005, 2.851], [9.787, 6.573, 0.483], [8.977, 4.028, 2.913]]}}, "run_times": ["melt and quench on the learned potential PET-MAD-S 1.6 (with VASP's single points, to correct its pressure), 6 runs (99 to 102 atoms): 5,682 to 7,324 s each on 4 vCPUs (AMD EPYC).", "r²SCAN+rVV10 relaxation in VASP, 6 runs (99 to 102 atoms): 228 to 685 s each on 16 vCPUs (AMD EPYC, Intel Xeon).", "r²SCAN response to a field in VASP, 4 runs (99 to 102 atoms): 1,128 to 1,693 s each on 16 vCPUs (AMD EPYC, Intel Xeon).", "r²SCAN+rVV10 force constants in VASP, 4 runs (99 to 102 atoms): 540 to 758 s each on 16 vCPUs (AMD EPYC, Intel Xeon).", "r²SCAN+rVV10 elastic constants in VASP, 6 runs (99 to 102 atoms): 747 to 1,381 s each on 16 vCPUs (AMD EPYC, Intel Xeon).", "HSE06 levels in VASP, 4 runs (99 to 102 atoms): 187 to 263 s each on 16 vCPUs (AMD EPYC, Intel Xeon).", "r²SCAN optical spectrum in VASP, 4 runs (99 to 102 atoms): 597 to 912 s each on 16 vCPUs (AMD EPYC)."]}